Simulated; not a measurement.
{"formula": "NbSe2Cl2", "space_group": "P-1", "property": "electric field gradients and quadrupole couplings", "method": {"name": "r²SCAN+rVV10", "program": "dft", "known_error": "In our tests on 74 crystals, 83 quadrupole couplings of various elements lay typically 10% from the measured ones, and within 25% four times in five, though small ones can be far off."}, "notes": ["The gradients are for atoms at rest. Vzz is the tensor's principal value of largest size. A coupling is the size of eQVzz/h, for the isotope's tabulated quadrupole moment Q (Stone, IAEA, INDC(NDS)-0833, 2021). A site's number counts its element's sites in the structure's order.", "The remaining notes are on the crystal's structure and ground state.", "The gap in r²SCAN+rVV10 is typically 20 to 30% too narrow, by our tests."], "caution": "Some of these results are doubtful; see the notes after them.", "structure": {"cell": {"a": 6.346, "b": 6.54, "c": 7.294, "alpha": 66.94, "beta": 68.6, "gamma": 60.99}, "sites": [["Nb", "2i", 0.128, 0.2427, -0.0001], ["Se", "2i", 0.0837, 0.6048, 0.6672], ["Se", "2i", 0.2684, 0.4539, 0.1455], ["Cl", "2i", 0.1594, 0.9871, 0.7836], ["Cl", "2i", 0.4229, 0.8534, 0.2175]], "relaxed_in": "r²SCAN+rVV10", "starting_structure": "a measured one from the Crystallography Open Database"}, "values": {"sites": {"Nb": {"Vzz_1e21_V_per_m2": 6.98, "asymmetry": 0.43, "isotope": "93Nb", "quadrupole_coupling_size_MHz": 54.0, "highest_NQR_line_MHz": 8.86}, "Se1": {"Vzz_1e21_V_per_m2": 41.2, "asymmetry": 0.23}, "Se2": {"Vzz_1e21_V_per_m2": 43.2, "asymmetry": 0.22}, "Cl1": {"Vzz_1e21_V_per_m2": 11.6, "asymmetry": 0.95, "Vzz_axis": "at 28° to its shortest bond (to Nb)", "isotope": "35Cl", "quadrupole_coupling_size_MHz": 22.9, "highest_NQR_line_MHz": 13.0}, "Cl2": {"Vzz_1e21_V_per_m2": -11.6, "asymmetry": 0.98, "isotope": "35Cl", "quadrupole_coupling_size_MHz": 22.8, "highest_NQR_line_MHz": 13.1}}}, "ground_state": {"method": "r²SCAN+rVV10", "program": "dft", "energy_above_hull_meV_per_atom": 0, "magnetic_order": "none"}, "notes_on_the_results": {"notes": ["By Löwdin's projections, Cl1's p orbital along the axis of Vzz holds 1.67 electrons, and the two across it 1.87 each on average; Cl2's p orbital along the axis of Vzz holds 1.93 electrons, and the two across it 1.74 each on average. These counts move charge from anions to cations, so they compare only between sites with like neighbours, and to about 0.03 electron. In our tests an imbalance of under 0.2 electron followed the gradient poorly.", "Where the asymmetry is near 1, Vzz's sign and axis say little."]}, "run_times": {"this_property": ["r²SCAN+rVV10 single point with electric field gradients (10 atoms, 180 k-points): 12 s on 16 vCPUs (AMD EPYC).", "r²SCAN+rVV10 single point (10 atoms, 180 k-points): 14 s on 16 vCPUs (AMD EPYC).", "Together these used 6.9 vCPU-minutes."]}}